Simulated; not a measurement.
{"defect": "Al in place of Ti", "place": "in the electrode's outer plane at interface 1", "stack": "amorphous HfO₂ between TiN(001) electrodes", "series": ["The electrode's outermost Ti site at interface 1, in a stack of amorphous HfO₂ between TiN(001) electrodes, by what takes it", "Al in place of Ti, in a stack of amorphous HfO₂ between TiN(001) electrodes, by its depth"], "model": "The clean cell has 289 atoms and an area of 116 Å², with sides of 10.8 and 10.8 Å. It repeats the electrode and the oxide with no vacuum, so it's a shorted capacitor with two interfaces, whose outer planes of metal are 18.8 Å apart. The electrode is 5 atomic planes of rock-salt TiN(001). It has r²SCAN's lattice. The oxide has its exact formula, with no further oxygen for the electrode. So thin a glass lies partly in layers along the electrodes. The learned potential PET-MAD melted the oxide and cooled it over 19 ps to its bulk's density, with springs that kept the electrode whole and the layers from mixing. r²SCAN took the lowest of 3 such stacks, tried 14 local disturbances on it (none of the last round lowered it by over 0.06 eV), and relaxed its atoms and period. It is one model, and a real interface has many structures. A barrier comes from a straight line through the oxide's inner potentials, extended towards the metal, though in a glass they can bend. ", "method": "Plane-wave PAW DFT, with waves that fade out about a cutoff of 510 eV and end at 561, a shifted 2×2×1 k-mesh and 0.2 eV of Gaussian smearing, extrapolated to none. The meta-GGA r²SCAN relaxed all the atoms. The screened hybrid HSE06, the meta-GGA LAK and the GGA PBEsol are single points on its structures. Each functional's last run had a search for lower electronic states, and a free spin unless a note says otherwise. A hybrid gives the oxide the widest gap of these, and is the least suited to the metal. The learned potential PET-MAD relaxed 11 starts at this site. r²SCAN relaxed 2 of the resulting forms. Before r²SCAN's lowest form was chosen, another learned potential relaxed 64 distortions of the best so far, which gave no new form to try. The lattice is the clean stack's. Every formation energy includes r²SCAN's step to a 4×4×1 mesh, which is +0.01 eV. The oxide's band edges are its bulk's in the same functional, lined up by the potential at its inner atoms. A glass's lie in the tails of its bands. The cell is neutral, so any charge on the defect comes from the electrodes, whose Fermi level sets it. Every value is for this cell's 8.6 × 10¹³ defects per cm², with no correction to a lone defect. Inside the oxide that density favours smaller charges, lowers a positive defect's levels and raises a negative one's. No value has vibrations or temperature.", "known_errors": "Against 10 measured barriers for electrons, in stacks with stoichiometric interfaces, HSE06 was 1.34 eV off on average (42% of their size), mostly too low. That failed our check, as it did no better between like cases than predicting no change. Against 8 measured barriers for electrons, in stacks with oxidised interfaces, HSE06 was 0.80 eV off on average (25% of their size), mostly too low. That failed our check, as it did no better between like cases than predicting no change. A defect's shift of the barrier had the measured sign in 9 of 9 cases in HSE06, as a median over sites, though 7 of those medians were under 0.1 eV. No formation energy or size of a shift was checked. Where this model's barriers differ from a real gate's, a defect inside the oxide can take another charge there, and its energy differs by about its charge times that. In r²SCAN, doubling the cell's area (at one k-point) lowered the formation energies of charged defects inside the oxide by 0.07 to 0.21 eV in HfO₂ (four cases, averaging 3.5% of their mean size) and by 0.4 to 0.5 eV in SiO₂ (three, 23%). It moved two in amorphous Al₂O₃ by −0.1 and +0.7 eV, the second of which had rebuilt the small cell's glass, and two at an interface by up to 0.06 eV. A harder search, from other random starts, agreed within 0.02 eV in 22 of 23 sampled cases, and lowered one O vacancy in a glass by 1.4 eV (23%). Both used only PET-MAD. Further starts from another learned potential lowered 5 of 50 cases by over 0.1 eV, by a median of 0.4 eV (19%) and up to 4.8, and the method says whether this case had those. No search annealed, so a lower form can still be missed, above all in a glass.", "conventions": "A formation energy exchanges atoms with fcc Al and hcp Ti. A solid element has its r²SCAN structure and no spin, and a hybrid's energy for a metal is a doubtful zero. Edges and peaks count from the Fermi level, and the near atoms' places from the defect, with z rising through the oxide from interface 1 to 2. The barrier runs from the Fermi level to the oxide's conduction edge. The bands' shift fades towards a far electrode because the two are shorted. The barrier's shift follows that of the bands back to the nearer interface, and a positive one raises the electrode's effective work function.", "the_site_in_the_clean_stack_in_r²SCAN": [{"atom": "Ti126", "bonds_angstrom": ["N 2.07", "N 2.10", "O 2.11", "N 2.12", "N 2.13", "N 2.16"], "bader_charge": 1.94}], "formation_energy_eV": {"HSE06": 1.53, "LAK": 1.51, "r²SCAN": 1.54, "PBEsol": 1.68}, "electron_barrier_of_the_clean_interface_eV": {"HSE06": 1.32, "LAK": 1.04, "r²SCAN": 1.04, "PBEsol": 0.93}, "shift_of_that_barrier_eV": {"HSE06": -0.03, "LAK": -0.03, "r²SCAN": -0.03, "PBEsol": -0.03}, "agreement_of_the_functionals": {"formation_energy": "the same sign in all, with a spread of 0.17 eV, or 11% of its mean size", "shift_of_the_barrier": "the same sign in all, with a spread of 0.00 eV"}, "relaxed_structure": {"r²SCAN": {"bonds_angstrom": {"Al290": {"O184": 1.86, "N106": 1.99, "N122": 2.06, "N115": 2.08, "N114": 2.15}}, "largest_move_of_a_host_atom_angstrom": {"within 5 Å": 0.06, "beyond": 0.02}, "near_atoms_angstrom": {"Al290": [0.0, 0.0, 0.0], "O184": [0.18, 0.27, 1.83], "N106": [-1.93, -0.4, -0.28], "N122": [0.46, -1.99, -0.26], "N115": [-0.31, 2.03, -0.3], "N114": [2.09, 0.45, -0.18], "N92": [0.09, 0.01, -2.35], "Ti109": [-2.32, 1.63, -0.3], "Ti116": [-1.61, -2.43, -0.19], "Ti125": [2.58, -1.58, -0.32], "Ti119": [1.76, 2.48, -0.43], "Ti86": [-1.95, -0.41, -2.37], "Hf266": [2.31, 0.46, 2.01], "Ti102": [0.48, -2.05, -2.34], "Ti97": [-0.34, 2.05, -2.39], "Ti96": [2.14, 0.39, -2.35], "O257": [-2.43, 1.6, 1.89]}}}, "other_minima_without_the_electronic_search": {"r²SCAN": [{"eV_higher": 1.03, "bonded_to": "two N, two O and one Ti"}]}, "electrons": {"HSE06": {"oxide_edges_nearest_the_defect_in_the_clean_stack_eV": {"valence": -4.24, "conduction": 1.32}, "bader_charges": {"Al290": 2.54, "O184": -1.48, "N106": -1.88, "N122": -1.88, "N115": -1.87, "N114": -1.98}, "their_changes_from_the_clean_stack": {"O184": -0.12, "N106": -0.14, "N122": -0.12, "N115": -0.11, "N114": -0.06}, "spin_on_the_near_atoms_muB": 0.0, "shift_of_the_oxide's_bands_eV_by_distance_from_that_interface": {"4 Å": -0.02, "7 Å": -0.02, "9 Å": -0.02, "12 Å": -0.02, "14 Å": -0.01}}, "LAK": {"oxide_edges_nearest_the_defect_in_the_clean_stack_eV": {"valence": -3.55, "conduction": 1.04}, "bader_charges": {"Al290": 2.56, "O184": -1.48, "N106": -1.9, "N122": -1.9, "N115": -1.89, "N114": -2.01}, "their_changes_from_the_clean_stack": {"O184": -0.12, "N106": -0.14, "N122": -0.12, "N115": -0.1, "N114": -0.06}, "spin_on_the_near_atoms_muB": 0.0, "shift_of_the_oxide's_bands_eV_by_distance_from_that_interface": {"4 Å": -0.02, "7 Å": -0.02, "9 Å": -0.02, "12 Å": -0.02, "14 Å": -0.01}}, "r²SCAN": {"oxide_edges_nearest_the_defect_in_the_clean_stack_eV": {"valence": -3.4, "conduction": 1.04}, "bader_charges": {"Al290": 2.55, "O184": -1.47, "N106": -1.85, "N122": -1.85, "N115": -1.83, "N114": -1.95}, "their_changes_from_the_clean_stack": {"O184": -0.13, "N106": -0.15, "N122": -0.13, "N115": -0.12, "N114": -0.07}, "spin_on_the_near_atoms_muB": 0.0, "shift_of_the_oxide's_bands_eV_by_distance_from_that_interface": {"4 Å": -0.02, "7 Å": -0.02, "9 Å": -0.02, "12 Å": -0.02, "14 Å": -0.01}}, "PBEsol": {"oxide_edges_nearest_the_defect_in_the_clean_stack_eV": {"valence": -2.97, "conduction": 0.93}, "bader_charges": {"Al290": 2.48, "O184": -1.42, "N106": -1.76, "N122": -1.75, "N115": -1.74, "N114": -1.86}, "their_changes_from_the_clean_stack": {"O184": -0.14, "N106": -0.16, "N122": -0.14, "N115": -0.12, "N114": -0.08}, "spin_on_the_near_atoms_muB": 0.0, "shift_of_the_oxide's_bands_eV_by_distance_from_that_interface": {"4 Å": -0.02, "7 Å": -0.02, "9 Å": -0.02, "12 Å": -0.01, "14 Å": -0.01}}}, "run_times": ["search of the defect's forms with the learned potential PET-MAD (289 atoms): 236 s on 16 vCPUs (AMD EPYC).", "relaxation with r²SCAN, 3 runs (289 atoms): 139 to 406 s each on 16 vCPUs (AMD EPYC).", "single point with r²SCAN, 4 runs (289 atoms): 343 to 858 s each on 32 vCPUs (AMD EPYC).", "relaxations with a learned potential, and not DFT (289 atoms): 10 s on one shared H100.", "single point with HSE06, 2 runs (289 atoms): 304 to 322 s each on one H200.", "single point with LAK, 2 runs (289 atoms): 721 to 1,105 s each on 32 vCPUs (AMD EPYC).", "single point with PBEsol, 2 runs (289 atoms): 436 to 603 s each on 32 vCPUs (AMD EPYC)."]}